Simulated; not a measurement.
{"formula": "La2ReOs2B5", "space_group": "C2", "property": "orbital make-up of the electronic states", "method": {"name": "r²SCAN, with Löwdin's projections of the states", "program": "our DFT code", "known_error": "In our tests on 61 crystals, our DFT code and VASP agreed within 0.05 eV on a centre and 1 point on a share nine times in ten, but another choice of orbitals often changes a share by 10 to 60% of itself, and typically moves a centre by 0.1 eV, or by 0.3 for an early metal's d and 0.7 for a metal's p."}, "notes": ["Our DFT code projects the states on free atoms' orbitals, made orthogonal by Löwdin's method, and our own script averages over energy, so counts and shares are approximate.", "A shell's centre is the mean energy of the middle 80% of its filled states, over all its element's atoms, and its marks are the means around their 10% and 90% points. Its count includes its share of the bonds, so a formally empty shell has one too.", "Energies are from the Fermi level, and states are counted down to −12 eV, or −17 for La 5d and B 2p. A shell may have gaps between its marks, so its centre is a mean and needn't be a level. Weight in a distant band can pull a mark far out, and the centre too.", "Densities of states are of both spins, and are converged to about 5%, except beside narrow peaks and in dips. Those at the Fermi level are averaged over about 0.1 eV, so beside a steep edge they take in its tail.", "The rest of the states lies in shells that aren't named, such as most elements' outer s, or in no orbital, as between the atoms. Most metals' empty p shells aren't projected on, so their neighbours' counts and shares take in part of that weight.", "The d shell of La is wide enough to take in part of the neighbours' states, so its weight in the filled states and at the Fermi level can be too high.", "The f shell of La is empty in the free atom, so its count is mixed in from other states, and its weight in the filled states and at the Fermi level depends much on the projection.", "These states are calculated without spin–orbit coupling, which would split Os 5d and Re 5d."], "values": {"filled_shells": {"La 5d": {"electrons_per_atom": 2.0, "centre_eV": -2.83, "lower_mark_eV": -7.8, "upper_mark_eV": -0.5}, "La 4f": {"electrons_per_atom": 0.2, "centre_eV": -2.05, "lower_mark_eV": -5.9, "upper_mark_eV": -0.3}, "Re 5d": {"electrons_per_atom": 5.9, "centre_eV": -2.71, "lower_mark_eV": -6.6, "upper_mark_eV": -0.7}, "Os 5d": {"electrons_per_atom": 6.8, "centre_eV": -3.73, "lower_mark_eV": -6.7, "upper_mark_eV": -1.1}, "B 2p": {"electrons_per_atom": 2.4, "centre_eV": -4.41, "lower_mark_eV": -8.5, "upper_mark_eV": -1.7}}, "states_at_the_fermi_level_per_eV_per_atom": 0.19, "mean_states_per_eV_per_atom_in_ranges_from_the_fermi_level": {"−1.5 to 0 eV": 0.44, "−0.3 to 0 eV": 0.31, "0 to 0.3 eV": 0.16, "0 to 1.5 eV": 0.39}, "shares_at_the_fermi_level_percent": {"La 5d": 28, "Os 5d": 24, "Re 5d": 20, "B 2p": 15, "La 4f": 4, "the rest": 10}, "states_at_the_fermi_level_per_eV_per_atom_of_its_element": {"La 5d": 0.27, "La 4f": 0.041, "Re 5d": 0.38, "Os 5d": 0.23, "B 2p": 0.057}}, "structure": {"cell": {"a": 10.828, "b": 4.11, "c": 8.104, "beta": 125.31}, "sites": [["La", "4c", 0.1663, 0, 0.7608], ["Re", "2a", 0, 0.2246, 0], ["Os", "4c", 0.1326, 0.49, 0.4055], ["B", "2b", 0, 0.4963, 0.5], ["B", "4c", 0.0279, 0.731, 0.1209], ["B", "4c", 0.1437, 0.0043, 0.3144]], "relaxed_in": "r²SCAN", "starting_structure": "a calculated one from the Open Quantum Materials Database"}, "ground_state": {"method": "r²SCAN", "program": "our DFT code", "energy_above_hull_meV_per_atom": 0, "magnetic_order": "none"}, "notes_on_the_results": {"notes": ["Within 1.5 eV of the Fermi level the density of states, per eV and atom and averaged over about 0.1 eV, is highest (0.73) at +1.35 eV. Within 1.5 eV of the Fermi level it is lowest (0.16) at +0.20 eV."]}, "run_times": {"this_property": ["Our DFT code, r²SCAN single point with density of states (10 atoms, 10×10×10 k-mesh, 18×18×18 k-mesh for the density of states): 4.0 min on 16 vCPUs (Intel Xeon)."]}}